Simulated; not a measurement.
{"property": "core-level binding energies and their shifts (XPS)", "surface": "dried amorphous SiO₂, with strained, exposed Si and 1.4 free OH per nm²", "species": "Si2H6 (disilane), after a reaction on the surface. It is split into H5Si2 (bonded to the surface's O) and H (bonded to the surface's Si). Within the adsorbate 1 Si–H bond opened. Within the slab 1 Si–O bond opened.", "series": ["Core levels of the products of the adsorption of Si2H6 on amorphous SiO₂, changing how the surface is ended"], "slab": "The slab was cut from a glass that the learned potential PET-MAD-S 1.6 quenched from the melt, and that r²SCAN+rVV10 relaxed to zero stress. Its lower part is held, and the cut bonds there are capped with H or OH. That potential chose which silanols to condense, and annealed the top, and r²SCAN+rVV10 then chose among several forms. Here its cell has 58 O, 31 Si and 14 H in all, on 1.45 nm², which makes 0.69 of the added species per nm². This is one patch of 1.5 nm² of one glass, whose sites differ from each other and from other patches'. It has strained small rings, and hollows about 5 Å deep. Its two silanols are a vicinal pair, with no hydrogen bond. One top Si is strongly flattened, and may be unusually reactive. The clean face is metastable, as a rearranged form of a slab of 95 atoms lies about 2.4 eV lower in r²SCAN+rVV10.", "definition": "A binding energy is the energy that takes one electron out of that atom's core shell, with the other electrons relaxed and the nuclei held, as in the main line of an X-ray photoelectron spectrum (XPS). It counts from the clean face's vacuum level, with the substrate's own lines held where they are on the clean face, as spectra are aligned in practice. A measured spectrum counts from the sample's Fermi level, and so lies several eV lower, so it's the distances between the lines here, the substrate's included, that compare with one. A shift is this line less the other, so that a positive one is a higher binding energy. Its initial-state part is the change in the depth of the shell's Kohn–Sham level without a hole, and its final-state part is the rest, which is negative where the hole is better screened. Satellites, multiplets and vibrations are left out.", "method": "Plane-wave PAW DFT in VASP 6.6.1, in r²SCAN, HSE06 and PBEsol, all on that one structure, with a cutoff of 450 eV, real-space projectors, Gaussian smearing of 0.05 eV, the Γ point, and the Coulomb kernel cut off across the vacuum. The PAW files are O, Si_GW and H. Each energy is the difference of two self-consistent total energies, with and without the hole (ΔSCF). The hole is spherical and has no spin, and the rest of the core is frozen. The runs have no spin. The electron leaves the slab. Our own classical correction turns the thin slab, with a hole in every cell, into a thick solid with one hole. It treats the hole as a charge in a layered dielectric (after Komsa and Pasquarello, Phys. Rev. Lett. 110, 095505, 2013), whose permittivity is the slab's own answer to a field in r²SCAN. With a hole the bands' fillings are held, with few or no empty bands, so VASP's warnings of too few bands and of their order are expected. The energy is minimised until a step gains under 3 meV, or for at most 16 steps (twice, if those still gain over 30), in PBEsol from the ground state's orbitals, and then in each other functional from the last one's. That aims at the state which grows out of the ground state, though where the hole pulls an empty level down, electrons can drift into it. Charges are Bader's, from critic2, and count the hole's own. They're only a rough guide to a shift, since a hole makes its atom's basin swell, and the border between two atoms of one element moves easily. So a species' gain of Bader electrons overstates what the hole draws from the slab, most of all where its atom is bonded to the surface. A bond here is a distance within about 0.4 Å of the sum of two covalent radii. For H that is 0.3 Å, so a line's fragment may be named without an H that bridges to the surface.", "scale": "The calculation gives only differences, so each functional is made to match one measured line of each element, which no shift depends on: Si 2p3/2 at 107.1 eV in SiH4 gas (our estimate from the 107.3 eV that Ozaki et al., 2016 give for Si 2p, which we take for the doublet's centre); O 1s at 539.9 eV in H2O gas (as given by Ozaki et al., 2016).", "known_errors": "Our lab check was on OH, water and small molecules on oxides, half of them on TiO₂. r²SCAN missed 14 measured shifts between two lines of one element in one sample by 0.30 eV on average, or 11% of their mean size (HSE06 by 0.31 eV and PBEsol by 0.29 eV), and by 1.1 at most, and had the right sign in 14 of the 14 of 0.2 eV or more. It missed 4 distances between lines of unlike elements by 0.34 eV on average, or 0.16% (HSE06 by 0.26 eV and PBEsol by 0.53 eV), and by 0.5 at most. That met our own marks. It had no case like this one, with such a species on this sort of substrate, so these values' errors may be larger. On the molecules by which we chose the PAW files, r²SCAN's shifts differed on average from those of all-electron PySCF, whose whole core relaxes, by 0.18 eV for Si (7%; 6 molecules; 0.11 eV in the final-state part alone) and 0.03 eV for O (2%; 8 molecules; 0.05 eV in the final-state part alone). In tests on a few insulators and semiconductors, a line moved by 0.03 eV on average and 0.16 at most with the holes twice as far apart, at the same coverage (21 holes, in PBEsol); by 0.03 eV on average and 0.10 at most with a thicker slab (9 holes, in PBEsol); by 0.01 eV on average and 0.08 at most with a finer k-mesh (15 holes, in PBEsol); by 0.03 eV on average and 0.13 at most with a cutoff of 600 eV and exact projectors (9 holes, in r²SCAN). Between our thin slabs of one compound, the distance of the substrate's own lines from each other varies by up to about 0.4 eV (0.7 in SrTiO₃). No shift of a surface species from a free molecule was checked against measurements, and such a one also has the error of the face's vacuum level. The lines are for this coverage, and include the field of the species in the other cells. In three PBEsol tests outside metals, a quarter of the coverage moved a line by 0.14 to 0.37 eV, or 14 to 27% of the species' change to the vacuum level. A line also depends on its structure: bonds 0.02 Å shorter moved one molecule's Hf 4f by 0.22 eV.", "substrate": {"about": "Its own lines are of a hole on one atom near the clean slab's middle, which is only 5 Å under its outermost atoms, moved by their initial-state shifts to the mean of that element's atoms there.", "binding_energy_eV": {"Si 2p3/2": {"r²SCAN": 108.81, "HSE06": 108.85, "PBEsol": 108.57}, "O 1s": {"r²SCAN": 538.17, "HSE06": 538.16, "PBEsol": 538.18}}, "standard_deviation_of_those_atoms'_levels_in_r²SCAN_eV": {"Si": 0.18, "O": 0.16}, "electronic_permittivity_in_the_slab's_middle_in_r²SCAN": 2.3, "change_of_the_vacuum_level_from_the_clean_face's_in_r²SCAN_eV": -0.17}, "lines": [{"line": "Si 2p3/2", "atom": "Si1", "which_is": "Si in H5Si2, bonded to 2 H and Si, and to O of the surface", "atoms_like_it_with_itself": 1, "bond_lengths_ang": {"H": [1.49, 1.49], "Si": [2.33], "surface O": [1.65]}, "height_over_the_clean_face's_outermost_heavy_atom_ang": 0.5, "binding_energy_eV": {"r²SCAN": 106.67, "HSE06": 106.71, "PBEsol": 106.63}, "shifts": [{"from": "the substrate's own line", "eV": {"r²SCAN": -2.14, "HSE06": -2.14, "PBEsol": -1.94}, "initial-state_part_in_r²SCAN_eV": -1.77, "final-state_part_in_r²SCAN_eV": -0.37}, {"from": "free Si2H6's Si bonded to 3 H and Si", "eV": {"r²SCAN": 0.09, "HSE06": 0.11, "PBEsol": 0.01}, "initial-state_part_in_r²SCAN_eV": 0.79, "final-state_part_in_r²SCAN_eV": -0.7}], "in_r²SCAN": {"bader_charge_without_and_with_the_hole_e": [1.94, 1.31], "species'_gain_of_bader_electrons_with_the_hole": 0.24, "correction_for_the_hole's_images_already_included_eV": 2.35}}, {"line": "Si 2p3/2", "atom": "Si2", "which_is": "Si in H5Si2, bonded to 3 H and Si", "atoms_like_it_with_itself": 1, "bond_lengths_ang": {"H": [1.48, 1.48, 1.49], "Si": [2.33]}, "height_over_the_clean_face's_outermost_heavy_atom_ang": 0.3, "binding_energy_eV": {"r²SCAN": 105.81, "HSE06": 105.85, "PBEsol": 105.81}, "shifts": [{"from": "the substrate's own line", "eV": {"r²SCAN": -3.0, "HSE06": -3.0, "PBEsol": -2.76}, "initial-state_part_in_r²SCAN_eV": -2.51, "final-state_part_in_r²SCAN_eV": -0.49}, {"from": "free Si2H6's Si bonded to 3 H and Si", "eV": {"r²SCAN": -0.77, "HSE06": -0.75, "PBEsol": -0.81}, "initial-state_part_in_r²SCAN_eV": 0.06, "final-state_part_in_r²SCAN_eV": -0.83}], "in_r²SCAN": {"bader_charge_without_and_with_the_hole_e": [2.11, 0.88], "species'_gain_of_bader_electrons_with_the_hole": 0.11, "correction_for_the_hole's_images_already_included_eV": 2.34}}, {"line": "O 1s", "atom": "O3", "which_is": "surface O bonded to Si, and to Si of the species", "atoms_like_it_with_itself": 1, "bond_lengths_ang": {"Si": [1.61], "species Si": [1.65]}, "height_over_the_clean_face's_outermost_heavy_atom_ang": -0.8, "binding_energy_eV": {"r²SCAN": 537.61, "HSE06": 537.56, "PBEsol": 537.63}, "shifts": [{"from": "the substrate's own line", "eV": {"r²SCAN": -0.55, "HSE06": -0.6, "PBEsol": -0.55}, "initial-state_part_in_r²SCAN_eV": -0.41, "final-state_part_in_r²SCAN_eV": -0.14}], "in_r²SCAN": {"bader_charge_without_and_with_the_hole_e": [-1.63, -0.92], "correction_for_the_hole's_images_already_included_eV": 2.25}}, {"line": "Si 2p3/2", "atom": "Si4", "which_is": "surface Si bonded to H and 3 O", "atoms_like_it_with_itself": 1, "bond_lengths_ang": {"H": [1.47], "O": [1.62, 1.62, 1.64]}, "height_over_the_clean_face's_outermost_heavy_atom_ang": -1.4, "binding_energy_eV": {"r²SCAN": 108.52, "HSE06": 108.57, "PBEsol": 108.33}, "shifts": [{"from": "the substrate's own line", "eV": {"r²SCAN": -0.29, "HSE06": -0.28, "PBEsol": -0.25}, "initial-state_part_in_r²SCAN_eV": -0.35, "final-state_part_in_r²SCAN_eV": 0.06}], "in_r²SCAN": {"bader_charge_without_and_with_the_hole_e": [3.1, 3.06], "correction_for_the_hole's_images_already_included_eV": 2.16}}], "agreement_of_the_functionals": {"shifts_whose_sign_they_agree_on": 5, "shifts_whose_sign_they_disagree_on": 0, "other_shifts_within_0.1_eV_of_zero_in_one_or_more": 1, "their_mean_span": "0.12 eV, or 10% of the shifts' mean size"}, "clean_face's_top_atoms'_binding_energies_in_r²SCAN_eV": ["O bonded to H and Si, 0.3 Å deep: 538.64", "Si bonded to 4 O, 1.1 Å deep: 109.34", "O bonded to 2 Si, 1.6 Å deep: 537.91"], "structure": {"about": "In Å, with z along the outward normal. The atoms with lines are numbered, and the rest of the species and the slab's nearest atoms follow.", "cell_ang": [[12.048, 0.0, 0.0], [-0.184, 12.041, 0.0], [0.0, 0.0, 22.0]], "atoms": ["Si1 0.00 0.00 0.00", "Si2 2.14 -0.89 -0.19", "O3 -0.15 1.05 -1.27", "Si4 2.88 3.02 -1.92", "H -1.07 -1.03 -0.09", "H -0.22 0.74 1.27", "H 2.37 -2.02 0.75", "H 3.15 0.16 0.09", "H 2.29 -1.33 -1.60", "H 3.60 3.13 -0.64", "Si -1.33 1.93 -1.90", "O 3.50 4.09 -2.98", "O 1.36 3.52 -1.69", "O 3.10 1.50 -2.49", "H -0.89 8.57 -0.77", "O -2.73 1.24 -1.43", "O -1.15 3.49 -1.37", "O -1.28 1.79 -3.56", "O 4.66 9.71 -1.08", "O 2.45 7.90 -1.34", "O 0.06 8.55 -0.70", "Si 3.20 4.52 -4.50", "Si 4.13 0.74 -3.51", "O 1.79 -2.03 -4.57", "O 4.99 -0.46 -2.84", "Si 4.03 8.25 -1.54", "Si 0.07 4.51 -1.81", "O 0.81 0.33 -4.24", "O 0.79 2.96 -4.44", "O 5.12 1.88 -4.08", "Si 0.90 7.54 -1.66", "Si -0.07 1.61 -4.63", "O 3.09 3.22 -5.46"]}, "run_times": ["the ground state of a slab in VASP, in PBEsol and then r²SCAN and then HSE06, with its answer to a field (103 atoms): 903 s on 16 vCPUs (Intel Xeon).", "a core hole of a slab in VASP, in PBEsol and then r²SCAN and then HSE06, 4 runs (103 atoms): 449 to 659 s each on 16 vCPUs (AMD EPYC, Intel Xeon)."]}